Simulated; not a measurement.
{"formula": "Na3ScNp2Se6", "space_group": "C2/m", "property": "magnetic ground state among collinear orders", "method": {"name": "r²SCAN+rVV10", "program": "dft", "known_error": "On compounds of Ce, Yb and the actinides in our tests, it told rightly whether a magnet has a net moment or is an antiferromagnet in 29 of 41, and gave moments to 30 of 43 that have no magnetic order."}, "notes": ["The moments are spins alone, and a site's is that within a sphere whose radius is about 0.4 of its atom's shortest bond.", "The values with spin–orbit coupling rest on a further run, with no atom moved and the spins started along c. All the others leave it out. A small change in an actinide's spin doesn't show that the coupling matters little.", "A partly filled 5f shell has several states in r²SCAN, and a calculation can end in one that is up to 0.1 eV per atom above the lowest, with another gap and another ranking of the magnetic orders.", "The moments on neptunium are the spins alone, without the orbital moment, which opposes the spin and is usually as large or larger. The real moments on neptunium, and their order, may be quite different, or they may vanish.", "r²SCAN puts the filled 5f levels of neptunium too high and the empty ones too low, so the real gap may be much wider than r²SCAN's.", "With spin–orbit coupling a gap in r²SCAN+rVV10 is usually too narrow, so it needn't be nearer the real one than the gap without."], "caution": "Some of these results are doubtful; see the notes after them.", "structure": {"cell": {"a": 7.164, "b": 12.412, "c": 7.237, "beta": 109.36}, "sites": [["Na", "2a", 0, 0, 0], ["Na", "4g", 0, 0.3307, 0], ["Sc", "2d", 0, 0.5, 0.5], ["Np", "4h", 0, 0.1663, 0.5], ["Se", "4i", 0.2627, 0, 0.731], ["Se", "8j", 0.2351, 0.3423, 0.7323]], "relaxed_in": "r²SCAN+rVV10", "starting_structure": "a calculated one from the Alexandria database"}, "values": {"magnetic_order": "ferromagnetic", "kind_of_order_is_decided_in_this_method": true, "net_moment_μB_per_formula_unit": 8.0, "magnetisation_T": 0.31, "site_moments_μB": {"Sc": 0.06, "Np": 3.69}, "with_spin_orbit": {"sizes_of_spin_moments_μB": {"Np": 3.57}, "net_spin_moment_μB_per_formula_unit": 7.75}, "without_it_on_the_same_k_points": {"sizes_of_spin_moments_μB": {"Np": 3.7}, "net_spin_moment_μB_per_formula_unit": 8.0}, "list_of_orders": [{"order": "spins opposed in 1/3 of the Np–Np pairs at 4.14 Å and 3/4 at 7.24 Å", "energy_meV_per_magnetic_atom": -0.8}, {"order": "parallel spins", "energy_meV_per_magnetic_atom": 0}, {"order": "spins opposed in none of the Np–Np pairs at 4.14 Å and all at 7.24 Å", "energy_meV_per_magnetic_atom": 0.1}, {"order": "spins opposed in 1/3 of the Np–Np pairs at 4.14 Å and none at 7.24 Å", "energy_meV_per_magnetic_atom": 0.6}, {"order": "spins opposed in all of the Np–Np pairs at 4.14 Å and half at 7.24 Å", "energy_meV_per_magnetic_atom": 7.2}]}, "ground_state": {"method": "r²SCAN+rVV10", "program": "dft", "energy_above_hull_meV_per_atom": 14}, "notes_on_the_results": {"notes": ["By their coarse meshes of k-points, the list's energies can be several meV off.", "This is the lowest state found from 13 collinear starts. The list's distances and energies, per Np, are from rougher runs with fewer k-points, on the structure relaxed from parallel spins. With the two compared states relaxed and with the full k-points, the best other state lies 1.6 meV per Np higher. The gap depends on the magnetic order: on the k-points of the final runs in r²SCAN+rVV10, an order with opposed spins at +1.6 meV per Np has a gap about 0.4 eV wider than the given order's. The list leaves out further states, from +1.1 up."]}}